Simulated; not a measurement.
{"formula": "Ta6PtSn", "space_group": "Pm-3", "property": "Bader charges", "method": {"name": "r²SCAN, with Bader's analysis of the density", "program": "our DFT code", "known_error": "In our tests on over 100 crystals, our DFT code's and VASP's mean charges of an element differed by 0.01 e in the median, and by about 0.3 e at most, in perchlorates, where our DFT code's match a calculation with all the electrons."}, "notes": ["A Bader charge is not an oxidation state: in a salt it's usually smaller, and in an alloy it also counts how the atoms share the space.", "Our own script averages the atoms' charges, and gives any maximum of the density on a bond between two like atoms of a non-metal or metalloid to those atoms.", "Electrons between the atoms, as in an electride, count as an atom's unless the density has a maximum there.", "The values leave out spin–orbit coupling.", "The remaining notes are on the crystal's structure and ground state.", "r²SCAN puts grey tin, the reference for Sn, about 0.1 eV per atom too far below white tin, the metal (against the real difference in Mehl et al., arXiv:2010.07168). So a metal's formation energy can be about 0.1 eV too high for each Sn atom, as our fit to measured intermetallics also finds, with a wide scatter. That changes its energy above the hull only where elemental Sn is a competing phase."], "caution": "The crystal's structure or ground state is in some doubt; see the notes after the results.", "structure": {"cell": {"a": 5.229}, "sites": [["Ta", "6f", 0.2463, 0, 0.5], ["Pt", "1a", 0, 0, 0], ["Sn", "1b", 0.5, 0.5, 0.5]], "relaxed_in": "r²SCAN", "starting_structure": "a calculated one from the Open Quantum Materials Database"}, "values": {"mean_charges_e": {"Ta": 0.5, "Pt": -2.07, "Sn": -0.93}, "mean_basin_volumes_Å3": {"Ta": 16.5, "Pt": 23.0, "Sn": 20.8}}, "ground_state": {"method": "r²SCAN", "program": "our DFT code", "energy_above_hull_meV_per_atom": 58, "magnetic_order": "ferromagnetic", "kind_of_order_is_decided_in_this_method": false}, "notes_on_the_results": {"notes": ["The remaining notes are on the crystal's structure and ground state.", "The magnetic order is undecided, since the lowest states are too close to rank with confidence. DFT often gives a metal weak moments that the real one lacks, so this one's may not be real.", "The moments vanish in a run with spin–orbit coupling, so the magnetic order that is given may exist only without it."]}, "run_times": {"this_property": ["Our DFT code, r²SCAN single point with Bader charges (8 atoms, 686 k-points, spin-polarised): 56 s on 4 vCPUs (AMD EPYC)."]}}